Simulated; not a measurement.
{"formula": "MnZrTaO6", "space_group": "P4_2nm", "property": "band gap", "method": {"name": "HSE06, without phonons or spin–orbit coupling, but for the values that name the coupling", "program": "dft", "known_error": "In our tests on 44 magnetic insulators of 3d metals, HSE06 missed the measured gap, mostly an edge of absorption, by 0.7 eV on average, and was usually too wide."}, "notes": ["Whether the gap is direct is judged in the zone of the magnetic cell, which is twice as large as the crystal's primitive cell and folds its bands.", "Excitations within a partly filled d shell can absorb light far below this gap.", "That is with the moments along c, and is only an estimate, since a magnet's band edges may be other states in the two methods.", "The remaining notes are on the crystal's structure and ground state.", "r²SCAN+U can choose the wrong magnetic order, or give one to a crystal that really has none."], "structure": {"cell": {"a": 4.794, "c": 9.219}, "sites": [["Mn", "2a", 0, 0, 0], ["Zr", "2a", 0, 0, 0.3329], ["Ta", "2a", 0, 0, 0.6657], ["O", "4c", 0.1867, 0.1867, 0.8375], ["O", "4c", 0.19, 0.19, 0.5112], ["O", "4c", 0.1999, 0.1999, 0.1616]], "relaxed_in": "r²SCAN+U (U = 1.7 eV on Mn)", "starting_structure": "a calculated one from the Alexandria database"}, "values": {"band_gap_eV": 2.82, "gap_type": "indirect, but nearly direct", "least_direct_gap_eV": 2.83, "band_gap_with_spin_orbit_eV": 2.79, "sizes_of_the_largest_moments_within_atomic_spheres_μB": {"Mn": 3.39}}, "ground_state": {"method": "r²SCAN+U", "program": "dft", "energy_above_hull_meV_per_atom": 46, "band_gap_eV": 1.32, "band_gap_with_spin_orbit_eV": 1.29, "magnetic_order": "antiferromagnetic"}, "notes_on_the_results": {"notes": ["The gap with spin–orbit coupling is HSE06's, less the 0.03 eV that the coupling takes from the gap in r²SCAN+U on this structure."]}, "run_times": {"this_property": ["HSE06 single point with band energies (36 atoms, 45 k-points, bands at 9 k-points, spin-polarised): 3.8 min on 32 vCPUs (AMD EPYC)."]}}